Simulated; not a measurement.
{"formula": "K2TiH2F8", "space_group": "P2_1/c", "property": "relaxed structure and formation energy", "method": {"name": "r²SCAN", "program": "dft", "known_error": "On oxides and halides in our tests, it missed measured formation enthalpies by 0.07 eV per atom and volumes by 1% on average. Its competing phases and elements may have used any of our builds. Put on one zero, their energies agreed within 0.13 meV per atom in nine of ten, but about one magnetic run in fifty ended in another state."}, "notes": ["A learned potential took the relaxation's first steps, and DFT finished it. No distortion of lower symmetry was looked for, except any that an order of spins or orbitals brings, so the crystal may be unstable against one.", "The hull is built from a list of measured and predicted phases of these elements, in the same method. Most of those were relaxed by a learned potential and then loosely by DFT, which in a few left the potential's cell as it was.", "In our tests the cohesive energies of 22 transition metals missed by 0.4 eV per atom on average, and a compound carries its elements' errors in proportion.", "A label such as F1 counts that element's sites, in the structure's order.", "The formation energy is relative to bcc K, ω-Ti (lower in r²SCAN than its usual form), H₂ molecules and F₂ molecules.", "Our list of phases has no other structure of this formula, so none was compared.", "The gap of a halide in r²SCAN is typically 25 to 35% too narrow, by our tests."], "structure": {"cell": {"a": 5.313, "b": 7.976, "c": 8.53, "beta": 92.21}, "sites": [["K", "4e", 0.4299, 0.188, 0.7121], ["Ti", "2a", 0, 0, 0], ["H", "4e", 0.1357, 0.6597, 0.0522], ["F", "4e", 0.0914, 0.2292, 0.9646], ["F", "4e", 0.1776, 0.0036, 0.1918], ["F", "4e", 0.2864, 0.5695, 0.4021], ["F", "4e", 0.2964, 0.6035, 0.0592]], "relaxed_in": "r²SCAN", "before_relaxation": {"source": "a guess, made by putting other elements into another crystal's structure, and relaxing or resizing it with learned potentials", "space_group": "P2_1/c", "cell": {"a": 5.358, "b": 8.058, "c": 8.572, "beta": 92.48}, "sites": [["K", "4e", 0.4252, 0.1865, 0.7063], ["Ti", "2a", 0, 0, 0], ["H", "4e", 0.1489, 0.6685, 0.0527], ["F", "4e", 0.0811, 0.2292, 0.9615], ["F", "4e", 0.1958, 0.0049, 0.1837], ["F", "4e", 0.2721, 0.5667, 0.391], ["F", "4e", 0.3088, 0.6125, 0.0587]]}}, "values": {"formation_energy_eV_per_atom": -2.963, "energy_above_hull_meV_per_atom": 1, "cohesive_energy_eV_per_atom": 4.35, "band_gap_eV": 5.35, "gap_is_direct": true, "least_direct_gap_eV": 5.35, "density_g_per_cm3": 2.58, "volume_Å3_per_atom": 13.89, "magnetic_order": "none", "dimensions_of_bonding": 3, "is_polar": false, "nearest_neighbours_Å": {"H–F": 0.96, "Ti–F": 1.85, "K–F": 2.66}, "neighbours": {"K": "9 F at 2.66 to 2.91 Å", "Ti": "6 F (2 at 1.85, 2 at 1.86 and 2 at 1.92 Å) [TiF₆ octahedron]", "H": "1 F at 0.96 Å, facing 1 F at 1.50 Å (F–H···F 171°)", "F1": "1 H at 1.50 Å (bonded to another atom), 1 Ti at 1.92 Å and 2 K at 2.80 and 2.88 Å", "F2 and F3": "1 Ti at 1.85 to 1.86 Å and 2 K at 2.66 to 2.80 Å", "F4": "1 H at 0.96 Å and 3 K (1 at 2.75, 1 at 2.86 and 1 at 2.91 Å)"}, "shortest_distances_of_other_pairs_Å": {"K–Ti": 3.73}, "lowest_mixture_of_other_formulas": [{"formula": "K2TiHF7", "space_group": "P2_1/m", "share_of_atoms": 0.635, "formation_energy_eV_per_atom": -3.199, "structure_is_from": "the Materials Project"}, {"formula": "KH4F5", "space_group": "I4_1/a", "share_of_atoms": 0.192, "formation_energy_eV_per_atom": -2.003, "structure_is_from": "the Materials Project"}, {"formula": "KTiHF6", "space_group": "C2/c", "share_of_atoms": 0.173, "formation_energy_eV_per_atom": -3.171, "structure_is_from": "OQMD"}], "energy_above_that_mixture_meV_per_atom": 1}, "notes_on_the_results": {"notes": ["No moments survive from a start with parallel spins.", "The band gap is direct, at the zone-boundary point k = (0.5, 0, 0). Here k is in the reciprocal axes of the conventional cell."]}, "run_times": {"relaxation_and_ground_state": ["The learned potential PET-MAD, first guess at the structure, which DFT may not use (26 atoms): 16 s on 4 vCPUs (AMD EPYC).", "r²SCAN single point (26 atoms, 24 k-points, spin-polarised): 30 s on 4 vCPUs (Intel Xeon).", "r²SCAN single point (26 atoms, 112 k-points): 14 s on 16 vCPUs (Intel Xeon).", "r²SCAN relaxation (26 atoms, 24 k-points, 5 steps): 13 s on 16 vCPUs (Intel Xeon).", "r²SCAN single point with band energies (26 atoms, 24 k-points, bands at 71 k-points): 25 s on 16 vCPUs (Intel Xeon).", "r²SCAN single point with band energies (26 atoms, 24 k-points, bands at 5 k-points): 24 s on 4 vCPUs (Intel Xeon).", "Together these used 19 vCPU-minutes."]}}